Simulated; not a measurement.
{"formula": "Nb2VMo8", "space_group": "P1", "property": "Bader charges", "method": {"name": "r²SCAN, with Bader's analysis of the density", "program": "our DFT code", "known_error": "In our tests on over 100 crystals, our DFT code's and VASP's mean charges of an element differed by 0.01 e in the median, and by about 0.3 e at most, in perchlorates, where our DFT code's match a calculation with all the electrons."}, "notes": ["Sites are numbered by element in the order of the structure's list, and are given only where an element's atoms differ by 0.05 e or more.", "A Bader charge is not an oxidation state: in a salt it's usually smaller, and in an alloy it also counts how the atoms share the space.", "Our own script averages the atoms' charges, and gives any maximum of the density on a bond between two like atoms of a non-metal or metalloid to those atoms.", "Electrons between the atoms, as in an electride, count as an atom's unless the density has a maximum there."], "values": {"mean_charges_e": {"Nb": 0.5, "V": 0.61, "Mo": -0.2}, "charges_of_unlike_sites_e": {"Nb1": 0.45, "Nb2": 0.55, "Mo1": -0.1, "Mo2": -0.2, "Mo3": -0.19, "Mo4": -0.23, "Mo5": -0.31, "Mo6": -0.21, "Mo7": -0.29, "Mo8": -0.09}, "mean_basin_volumes_Å3": {"Nb": 14.8, "V": 11.6, "Mo": 16.6}}, "structure": {"cell": {"a": 2.75, "b": 6.874, "c": 9.332, "alpha": 92.23, "beta": 95.65, "gamma": 97.69}, "sites": [["Nb", "1a", 0, 0, 0], ["Nb", "1a", 0.2834, 0.4595, 0.3673], ["V", "1a", 0.1856, 0.6363, 0.908], ["Mo", "1a", 0.1006, 0.8242, 0.4588], ["Mo", "1a", 0.3743, 0.2815, 0.8202], ["Mo", "1a", 0.4654, 0.0935, 0.2761], ["Mo", "1a", 0.5513, 0.9107, 0.729], ["Mo", "1a", 0.6421, 0.7295, 0.1812], ["Mo", "1a", 0.7374, 0.5502, 0.6438], ["Mo", "1a", 0.8177, 0.371, 0.0888], ["Mo", "1a", 0.9148, 0.1831, 0.5499]], "relaxed_in": "r²SCAN", "starting_structure": "a calculated one from the Alexandria database"}, "ground_state": {"method": "r²SCAN", "program": "our DFT code", "energy_above_hull_meV_per_atom": 32, "magnetic_order": "none"}, "run_times": {"this_property": ["Our DFT code, r²SCAN single point with Bader charges (11 atoms, 560 k-points): 43 s on 16 vCPUs (AMD EPYC)."]}}